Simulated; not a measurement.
{"formula": "Sr6Mg23", "space_group": "Fm-3m", "property": "shifts of the vibrations at Γ with pressure", "method": {"name": "harmonic modes at Γ, from force constants by perturbation theory in r²SCAN, in cells with 2% less and more volume, with the shape and atoms relaxed", "program": "The DFT code, with our own scripts for the modes and their slopes", "known_error": "In our only test on a metal, Sb, the slope was nearly twice the measured one, while in 14 insulators without moments, half of 62 measured slopes, all under 10 cm⁻¹ per GPa, were met within 0.4."}, "notes": ["A Grüneisen parameter is −d ln ν/d ln V, and a slope is that times the frequency over the bulk modulus, both at zero pressure and 0 K.", "In our tests, two codes' Grüneisen parameters differed by up to 0.15 for lines above 170 cm⁻¹, and mostly by up to 0.4 for those from 90 to 150, and none under 90 was compared. For a line near 90 cm⁻¹ that pressure softens fast, they were −5.9 and −4.4.", "In our tests on 20 non-magnetic metals in r²SCAN, 1.5 times the k-points along each axis changed the highest line's Grüneisen parameter by 3% or less in 18, and by 10 and 14% in the other two.", "The k-points can move a metal's low modes far: in our tests a denser mesh raised one by half in one metal, and made a large imaginary one real in another."], "caution": "Some of these results are doubtful; see the notes after them.", "values": {"highest_mode_slope_cm-1_per_GPa": 13.0, "highest_mode_gruneisen_parameter": 1.42, "least_gruneisen_parameter_of_modes_from_50_cm-1": 0.8, "modes": [{"frequency_cm-1": 52, "symmetry": "Eg", "allowed_in": "Raman", "gruneisen_parameter": 0.9, "slope_cm-1_per_GPa": 1.6, "kinetic_energy_and_motion": "Sr 90%"}, {"frequency_cm-1": 78, "symmetry": "T1u", "allowed_in": "infrared", "gruneisen_parameter": 1.4, "slope_cm-1_per_GPa": 3.6, "kinetic_energy_and_motion": "Sr 71%, Mg 29%"}, {"frequency_cm-1": 81, "symmetry": "A1g", "allowed_in": "Raman", "gruneisen_parameter": 1.7, "slope_cm-1_per_GPa": 4.6, "kinetic_energy_and_motion": "Sr 99%"}, {"frequency_cm-1": 84, "symmetry": "T1g", "allowed_in": "neither Raman nor infrared", "gruneisen_parameter": 1.3, "slope_cm-1_per_GPa": 3.6, "kinetic_energy_and_motion": "Sr 94%"}, {"frequency_cm-1": 85, "symmetry": "T2u", "allowed_in": "neither Raman nor infrared", "gruneisen_parameter": 1.4, "slope_cm-1_per_GPa": 3.9, "kinetic_energy_and_motion": "Sr 80%, Mg 20%"}, {"frequency_cm-1": 88, "symmetry": "T2g", "allowed_in": "Raman", "gruneisen_parameter": 1.2, "slope_cm-1_per_GPa": 3.7, "kinetic_energy_and_motion": "Sr 82%, Mg 18%"}, {"frequency_cm-1": 106, "symmetry": "T1u", "allowed_in": "infrared", "gruneisen_parameter": 1.2, "slope_cm-1_per_GPa": 4.3, "kinetic_energy_and_motion": "Mg 53%, Sr 47%"}, {"frequency_cm-1": 110, "symmetry": "T2u", "allowed_in": "neither Raman nor infrared", "gruneisen_parameter": 1.0, "slope_cm-1_per_GPa": 3.5, "kinetic_energy_and_motion": "Mg 83%, Sr 17%"}, {"frequency_cm-1": 129, "symmetry": "T1u", "allowed_in": "infrared", "gruneisen_parameter": 1.3, "slope_cm-1_per_GPa": 5.7, "kinetic_energy_and_motion": "Mg 75%, Sr 25%"}, {"frequency_cm-1": 129, "symmetry": "T2u", "allowed_in": "neither Raman nor infrared", "gruneisen_parameter": 0.9, "slope_cm-1_per_GPa": 3.9, "kinetic_energy_and_motion": "Mg 100%"}, {"frequency_cm-1": 135, "symmetry": "Eu", "allowed_in": "neither Raman nor infrared", "gruneisen_parameter": 0.8, "slope_cm-1_per_GPa": 3.8, "kinetic_energy_and_motion": "Mg 100%"}, {"frequency_cm-1": 141, "symmetry": "T2g", "allowed_in": "Raman", "gruneisen_parameter": 1.5, "slope_cm-1_per_GPa": 7.2, "kinetic_energy_and_motion": "Mg 86%"}, {"frequency_cm-1": 148, "symmetry": "T1u", "allowed_in": "infrared", "gruneisen_parameter": 1.0, "slope_cm-1_per_GPa": 4.9, "kinetic_energy_and_motion": "Mg 95%"}, {"frequency_cm-1": 156, "symmetry": "T1g", "allowed_in": "neither Raman nor infrared", "gruneisen_parameter": 1.0, "slope_cm-1_per_GPa": 5.3, "kinetic_energy_and_motion": "Mg 97%"}, {"frequency_cm-1": 157, "symmetry": "T1u", "allowed_in": "infrared", "gruneisen_parameter": 1.0, "slope_cm-1_per_GPa": 5.3, "kinetic_energy_and_motion": "Mg 100%"}, {"frequency_cm-1": 160, "symmetry": "Eg", "allowed_in": "Raman", "gruneisen_parameter": 1.4, "slope_cm-1_per_GPa": 7.4, "kinetic_energy_and_motion": "Mg 90%"}, {"frequency_cm-1": 161, "symmetry": "T2g", "allowed_in": "Raman", "gruneisen_parameter": 1.3, "slope_cm-1_per_GPa": 7.0, "kinetic_energy_and_motion": "Mg 98%"}, {"frequency_cm-1": 166, "symmetry": "Eu", "allowed_in": "neither Raman nor infrared", "gruneisen_parameter": 0.9, "slope_cm-1_per_GPa": 5.2, "kinetic_energy_and_motion": "Mg 100%"}, {"frequency_cm-1": 168, "symmetry": "T2g", "allowed_in": "Raman", "gruneisen_parameter": 1.3, "slope_cm-1_per_GPa": 7.3, "kinetic_energy_and_motion": "Mg 99%"}, {"frequency_cm-1": 176, "symmetry": "A2u", "allowed_in": "neither Raman nor infrared", "gruneisen_parameter": 1.31, "slope_cm-1_per_GPa": 7.8, "kinetic_energy_and_motion": "Mg 100%"}, {"frequency_cm-1": 178, "symmetry": "A1g", "allowed_in": "Raman", "gruneisen_parameter": 1.65, "slope_cm-1_per_GPa": 9.9, "kinetic_energy_and_motion": "Mg 99%"}, {"frequency_cm-1": 180, "symmetry": "T1u", "allowed_in": "infrared", "gruneisen_parameter": 1.38, "slope_cm-1_per_GPa": 8.3, "kinetic_energy_and_motion": "Mg 98%"}, {"frequency_cm-1": 189, "symmetry": "T1g", "allowed_in": "neither Raman nor infrared", "gruneisen_parameter": 1.3, "slope_cm-1_per_GPa": 8.3, "kinetic_energy_and_motion": "Mg 96%"}, {"frequency_cm-1": 190, "symmetry": "T1u", "allowed_in": "infrared", "gruneisen_parameter": 1.49, "slope_cm-1_per_GPa": 9.5, "kinetic_energy_and_motion": "Mg 99%"}, {"frequency_cm-1": 192, "symmetry": "T2u", "allowed_in": "neither Raman nor infrared", "gruneisen_parameter": 1.51, "slope_cm-1_per_GPa": 9.8, "kinetic_energy_and_motion": "Mg 98%"}, {"frequency_cm-1": 208, "symmetry": "A1g", "allowed_in": "Raman", "gruneisen_parameter": 1.19, "slope_cm-1_per_GPa": 8.3, "kinetic_energy_and_motion": "Mg 100%"}, {"frequency_cm-1": 211, "symmetry": "Eg", "allowed_in": "Raman", "gruneisen_parameter": 1.18, "slope_cm-1_per_GPa": 8.4, "kinetic_energy_and_motion": "Mg 100%"}, {"frequency_cm-1": 212, "symmetry": "A2u", "allowed_in": "neither Raman nor infrared", "gruneisen_parameter": 1.32, "slope_cm-1_per_GPa": 9.4, "kinetic_energy_and_motion": "Mg 100%"}, {"frequency_cm-1": 214, "symmetry": "T1u", "allowed_in": "infrared", "gruneisen_parameter": 1.77, "slope_cm-1_per_GPa": 12.7, "kinetic_energy_and_motion": "Mg 100%"}, {"frequency_cm-1": 216, "symmetry": "T2u", "allowed_in": "neither Raman nor infrared", "gruneisen_parameter": 1.49, "slope_cm-1_per_GPa": 10.8, "kinetic_energy_and_motion": "Mg 98%"}, {"frequency_cm-1": 224, "symmetry": "T2g", "allowed_in": "Raman", "gruneisen_parameter": 1.29, "slope_cm-1_per_GPa": 9.7, "kinetic_energy_and_motion": "Mg 100%"}, {"frequency_cm-1": 227, "symmetry": "A2u", "allowed_in": "neither Raman nor infrared", "gruneisen_parameter": 1.32, "slope_cm-1_per_GPa": 10.1, "kinetic_energy_and_motion": "Mg 100%"}, {"frequency_cm-1": 267, "symmetry": "T1u", "allowed_in": "infrared", "gruneisen_parameter": 1.42, "slope_cm-1_per_GPa": 12.8, "kinetic_energy_and_motion": "Mg 100%"}, {"frequency_cm-1": 272, "symmetry": "Eu", "allowed_in": "neither Raman nor infrared", "gruneisen_parameter": 1.42, "slope_cm-1_per_GPa": 13.0, "kinetic_energy_and_motion": "Mg 100%"}], "bulk_modulus_GPa": 30}, "structure": {"cell": {"a": 14.894}, "sites": [["Sr", "24e", 0.2926, 0, 0], ["Mg", "4a", 0, 0, 0], ["Mg", "24d", 0, 0.25, 0.25], ["Mg", "32f", 0.1223, 0.1223, 0.1223], ["Mg", "32f", 0.3248, 0.3248, 0.3248]], "relaxed_in": "r²SCAN", "starting_structure": "a calculated one from the Materials Project"}, "ground_state": {"method": "r²SCAN", "program": "dft", "energy_above_hull_meV_per_atom": 0, "magnetic_order": "none"}, "notes_on_the_results": {"notes": ["If it's really a metal, free electrons largely hide the infrared lines.", "A separate calculation of its harmonic spectrum, by frozen waves, found no imaginary mode at its own wavevectors."]}, "run_times": {"this_property": ["r²SCAN relaxation in a fixed cell, 3 runs (29 atoms, 5×5×5 k-mesh, 3 steps): 15 to 28 s each on 16 vCPUs, summing to 62 s.", "r²SCAN DFPT Γ-point phonons with their ground state, 3 runs (29 atoms, 5×5×5 k-mesh): 50 to 56 min each on 16 vCPUs, summing to 2.6 h.", "Together these used 43 vCPU-hours."]}}